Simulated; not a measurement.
{"formula": "Fe6BP2", "space_group": "P-62m", "property": "relaxed structure and formation energy", "method": {"name": "r²SCAN", "program": "dft", "known_error": "On magnetic metals in our tests, it missed measured formation enthalpies by 0.08 eV per atom and volumes by 2% on average. Its competing phases and elements may have used any of our builds. Put on one zero, their energies agreed within 0.13 meV per atom in nine of ten, but about one magnetic run in fifty ended in another state."}, "notes": ["A learned potential took the relaxation's first steps, and DFT finished it. No distortion of lower symmetry was looked for, except any that an order of spins or orbitals brings, so the crystal may be unstable against one.", "The hull is built from a list of measured and predicted phases of these elements, in the same method. Most of those were relaxed by a learned potential and then loosely by DFT, which in a few left the potential's cell as it was.", "In our tests the cohesive energies of 22 transition metals missed by 0.4 eV per atom on average, and a compound carries its elements' errors in proportion.", "The states at the Fermi level are averaged over about 0.1 eV.", "A label such as Fe1 counts that element's sites, in the structure's order.", "Our list of phases has no other structure of this formula, so none was compared.", "r²SCAN puts the magnetic metals Cr, Fe and Co too low in energy beside many of their compounds, so one that has been made can seem unstable, most of all where that element is among its competing phases. In our tests, the formation energies of CoSb, Co₂P, Zr₂Co, HfCo₂, FeGe, FeSi and Cr₃Si lay about 0.1 to 0.2 eV per atom above measured ones, but those of Pt's alloys with Cr or Fe (CrPt₃, FePt, FePt₃ and Fe₃Pt) lay about as far below.", "r²SCAN can give a metal moments that are too large, or that the real one lacks, and can choose the wrong order."], "structure": {"cell": {"a": 5.953, "c": 3.047}, "sites": [["Fe", "3f", 0.3897, 0, 0], ["Fe", "3g", 0.7507, 0, 0.5], ["B", "1a", 0, 0, 0], ["P", "2d", "1/3", "2/3", 0.5]], "relaxed_in": "r²SCAN", "before_relaxation": {"source": "a calculated one from the Open Quantum Materials Database", "space_group": "P-62m", "cell": {"a": 5.962, "c": 3.065}, "sites": [["Fe", "3f", 0.3897, 0, 0], ["Fe", "3g", 0.751, 0, 0.5], ["B", "1a", 0, 0, 0], ["P", "2d", "1/3", "2/3", 0.5]]}}, "values": {"formation_energy_eV_per_atom": -0.273, "energy_above_hull_meV_per_atom": 27, "cohesive_energy_eV_per_atom": 4.82, "band_gap_eV": 0.0, "states_at_fermi_level_per_eV_per_atom": 0.57, "unenhanced_sommerfeld_coefficient_mJ_per_K2_per_mol_of_atoms": 1.33, "density_g_per_cm3": 7.24, "volume_Å3_per_atom": 10.39, "magnetic_order": "ferromagnetic", "kind_of_order_is_decided_in_this_method": true, "net_moment_μB_per_formula_unit": 12.24, "dimensions_of_bonding": 3, "is_polar": false, "nearest_neighbours_Å": {"Fe–B": 2.13, "Fe–P": 2.28}, "neighbours": {"Fe1": "1 B at 2.32 Å, 4 P at 2.39 Å and 6 Fe (4 at 2.54 and 2 at 2.63 Å)", "Fe2": "2 B at 2.13 Å, 2 P at 2.28 Å and 8 Fe (4 at 2.54, 2 at 2.57 and 2 at 2.63 Å) [FeB₂P₂ tetrahedron, angles 92 to 117°]", "B": "9 Fe (6 at 2.13 and 3 at 2.32 Å) [BFe₉ tricapped trigonal prism]", "P": "9 Fe (3 at 2.28 and 6 at 2.39 Å)"}, "lowest_mixture_of_other_formulas": [{"formula": "Fe3P", "space_group": "I-4", "share_of_atoms": 0.444, "formation_energy_eV_per_atom": -0.264, "structure_is_from": "the Materials Project"}, {"formula": "Fe5B2P", "space_group": "I4/mcm", "share_of_atoms": 0.444, "formation_energy_eV_per_atom": -0.297, "structure_is_from": "the Materials Project"}, {"formula": "FeP", "space_group": "Pnma", "share_of_atoms": 0.111, "formation_energy_eV_per_atom": -0.45, "structure_is_from": "the Materials Project"}], "energy_above_that_mixture_meV_per_atom": 27}, "notes_on_the_results": {"notes": ["Through its 4 P, Fe1 shares edges with 8 Fe, and corners with 16 Fe (Fe–P–Fe 66 to 140°). Through its 2 P, Fe2 shares edges with 2 Fe, and corners with 12 Fe (Fe–P–Fe 66 to 140°). That count leaves out B.", "The formation energy is relative to ferromagnetic bcc Fe, α-rhombohedral B and black P (measured enthalpies usually start from red P or else from white P, which lies higher).", "The relaxed crystal is itself among the listed phases, one from OQMD."]}, "run_times": {"relaxation_and_ground_state": ["The learned potential PET-OMat, first guess at the structure, which DFT may not use (9 atoms): 8 s on 4 vCPUs (AMD EPYC).", "r²SCAN single point, 14 runs: from 19 s (9 atoms, 432 k-points, light settings) to 2.9 min (9 atoms, 1,296 k-points, spin-polarised) on 4 vCPUs (Intel Xeon), summing to 16 min.", "r²SCAN single point, 8 runs (spin-polarised): from 8 s (18 atoms, 6×6×6 k-mesh, light settings) to 1.9 min (18 atoms, 800 k-points) on 16 vCPUs, summing to 4.0 min.", "r²SCAN relaxation, 5 runs (spin-polarised): from 10 s (9 atoms, 588 k-points, 6 steps) to 2.4 min (18 atoms, 200 k-points, 10 steps) on 16 vCPUs, summing to 5.6 min.", "r²SCAN single point with band energies (9 atoms, 1,600 k-points, bands at 212 k-points, spin-polarised): 43 s on 16 vCPUs (Intel Xeon).", "Together these used 3.8 vCPU-hours."]}}